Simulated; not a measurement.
{"formula": "Na2ZrSe3", "space_group": "C2/m", "property": "quasiparticle band gap", "method": {"name": "G₀W₀ from r²SCAN, without phonons or spin–orbit coupling, but for the values that name the coupling", "program": "dft", "known_error": "In our tests on nine chalcogenides, nitrides and silicides of early transition metals, G₀W₀ from r²SCAN missed the measured gap by 0.15 eV on average, and was usually too wide."}, "notes": ["For the gap with spin–orbit coupling, each band edge is moved as the coupling moves it in r²SCAN.", "Excitons absorb light below this gap: by some tens of meV in a covalent semiconductor, by up to several tenths of an eV in an oxide, and by 1 to 4 eV where molecular ions or separate groups, such as NO₂⁻ or VO₄³⁻, hold them.", "The DFT code gives the quasiparticle levels, and our own scripts extrapolate them in plane waves and k-points and interpolate them onto a denser mesh of k-points.", "Coordinates of k are in the reciprocal axes of the conventional cell."], "values": {"band_gap_eV": 2.61, "gap_type": "indirect", "valence_top_at": "Γ", "conduction_bottom_at": "zone-boundary point k = (0, 1, 0)", "least_direct_gap_eV": 2.76, "least_direct_gap_at": "zone-boundary point k = (0, 1, 0)", "numerical_error_eV": 0.07, "quasiparticle_weight_at_valence_top": 0.76, "quasiparticle_weight_at_conduction_bottom": 0.76, "gap_between_the_same_states_in_r²SCAN_eV": 1.69, "gap_between_the_same_states_with_bare_exchange_eV": 8.4, "band_gap_with_spin_orbit_eV": 2.49, "least_direct_gap_with_spin_orbit_eV": 2.73}, "structure": {"cell": {"a": 6.955, "b": 12.061, "c": 7.247, "beta": 108.88}, "sites": [["Na", "2a", 0, 0, 0], ["Na", "2d", 0, 0.5, 0.5], ["Na", "4g", 0, 0.3425, 0], ["Zr", "4h", 0, 0.1686, 0.5], ["Se", "4i", 0.2157, 0, 0.7238], ["Se", "8j", 0.244, 0.1801, 0.2747]], "relaxed_in": "r²SCAN", "starting_structure": "a measured one from the Crystallography Open Database"}, "ground_state": {"method": "r²SCAN", "program": "dft", "energy_above_hull_meV_per_atom": 0, "band_gap_eV": 1.69, "magnetic_order": "none"}, "notes_on_the_results": {"notes": ["On 24 k-points, with the screening and the empty bands cut off at 100 eV, G₀W₀'s gap is an unconverged 2.43 eV. Extrapolating the mesh, from 8 and 24 points, changes that by +0.04 eV. Extrapolating the basis, by runs with harder PAW files and cutoffs of up to 260 eV on a coarser mesh, and by a remainder that is fitted to higher cutoffs in small cells, changes it by +0.14 eV. The numerical error is about ±0.07 eV, mostly from the basis."]}, "run_times": {"this_property": ["G₀W₀@r²SCAN quasiparticle energies with their ground state, 4 runs (12 atoms): from 24 s (4 k-points, 731 bands, 100 eV screening cutoff) to 67 s (4 k-points, 1,462 bands, 165 eV screening cutoff) on 4 vCPUs, summing to 2.7 min.", "G₀W₀@r²SCAN quasiparticle energies with their ground state, 2 runs (12 atoms): 24 s (24 k-points, 731 bands, 100 eV screening cutoff) and 60 s (4 k-points, 2,816 bands, 260 eV screening cutoff) on 16 vCPUs (Intel Xeon).", "r²SCAN single point with band energies (12 atoms, 36 k-points, bands at 6 k-points): 11 s on 4 vCPUs (Intel Xeon 6975P-C).", "r²SCAN+SOC single point with band energies (12 atoms, 36 k-points, with a search for the band edges over many further k-points): 22 s on 16 vCPUs (Intel Xeon).", "Together these used 40 vCPU-minutes."]}}